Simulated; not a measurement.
{"formula": "Fe2Rh5Ir", "space_group": "I4/mmm", "property": "Mössbauer parameters", "of": {"nucleus": "193Ir"}, "method": {"name": "r²SCAN", "program": "dft", "known_error": "These runs use the DFT code's usual PAW data, as the ground state did."}, "notes": ["The hyperfine field rests on the calculated magnetic order, leaves out its orbital and dipolar parts, which can be as large, and isn't given as a value. It has hardly been tested at this nucleus, and may be several times off.", "Spin–orbit coupling is left out, which can move the gradients at and beside Ir. In our tests it moved some heavy elements' by next to nothing, and Bi's in Bi₂Se₃ by over half.", "The gradients are those of the magnetic state, whose order, uneven filling of the orbitals or slight distortion can give a site a gradient or an asymmetry that the structure's symmetry forbids.", "The remaining notes are on the crystal's structure and ground state.", "r²SCAN puts the magnetic metals Cr, Fe and Co too low in energy beside many of their compounds, so one that has been made can seem unstable, most of all where that element is among its competing phases.", "r²SCAN can give a metal moments that are too large, or that the real one lacks, and can choose the wrong order."], "caution": "The crystal's structure or ground state is in some doubt; see the notes after the results.", "structure": {"cell": {"a": 5.343, "c": 7.571}, "sites": [["Fe", "4c", 0, 0.5, 0], ["Rh", "2a", 0, 0, 0], ["Rh", "8f", 0.25, 0.25, 0.25], ["Ir", "2b", 0, 0, 0.5]], "relaxed_in": "r²SCAN", "starting_structure": "a calculated one from the Alexandria database"}, "values": {"sites": {"Ir": {"isomer_shift_mm_per_s": 0.8, "quadrupole_splitting_mm_per_s": -0.38, "Vzz_1e21_V_per_m2": -2.34, "asymmetry": 0.64, "Vzz_axis": "along c", "contact_hyperfine_field_T": null}}}, "ground_state": {"method": "r²SCAN", "program": "dft", "energy_above_hull_meV_per_atom": 32, "magnetic_order": "antiferromagnetic"}, "notes_on_the_results": {"notes": ["The parameters are for atoms at rest. Velocities are for the γ ray of 73 keV. The splitting has the sign of eQVzz, for the ground level's tabulated quadrupole moment Q of +751 mb (Stone, IAEA, INDC(NDS)-0833, 2021).", "At Ir, a coarser mesh of k-points changes the quadrupole splitting by 0.03 mm/s.", "At Ir the calculation gives a contact hyperfine field of size 33.7 T.", "By Löwdin's projections in the DFT code, Ir's d orbitals hold 7.97 electrons, and dxy + dx²−y² − (dxz + dyz)/2 − dz² is +0.07, with z along the axis of Vzz. These counts move charge from anions to cations, so they compare only between sites with like neighbours, and to about 0.03 electron. A positive imbalance makes Vzz more positive, but uneven p orbitals, which aren't counted, often outweigh it.", "The isomer shift is against Ir metal, from the density at the nucleus by a straight line that is fitted to the measured shifts of 7 sites. So few sites make the known error itself unsure, and five of them are complex ions, which we calculated in salts of our own choice.", "The remaining notes are on the crystal's structure and ground state.", "In its magnetic order, a distortion shifts atoms by up to 0.01 Å, which is averaged out in the structure that is given."]}, "run_times": {"this_property": ["r²SCAN single point with electric field gradients (32 atoms, 240 k-points, spin-polarised): 9.2 min on 16 vCPUs (Intel Xeon).", "r²SCAN single point with electric field gradients on a coarser k-mesh as a check (32 atoms, 120 k-points, spin-polarised): 92 s on 16 vCPUs (Intel Xeon).", "r²SCAN single point (32 atoms, 256 k-points, spin-polarised): 2.6 min on 16 vCPUs (AMD EPYC).", "Together these used 3.6 vCPU-hours."]}}